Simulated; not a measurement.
{"formula": "Cs2Sr2BiSb", "space_group": "P4mm", "property": "spin–orbit splittings at the band edges", "method": {"name": "r²SCAN with spin–orbit coupling", "program": "dft", "known_error": "In our tests on 11 semiconductors with no atom heavier than tellurium, r²SCAN's split-off energies were typically 5% under the measured ones (in Carrier and Wei, arXiv:cond-mat/0403409), while its gaps are usually too narrow, and its spin splittings have had only one test against measurement (Sakano et al., arXiv:1205.3005)."}, "notes": ["The bands, and so the gap, were made self-consistent with spin–orbit coupling, with no atom moved.", "The remaining notes are on the crystal's structure and ground state.", "Without spin–orbit coupling, the gap in r²SCAN+rVV10 of a compound of Pb, Bi or Po can be far wider than the real one, as it is in PbTe and Bi₂Te₃.", "With spin–orbit coupling a gap in r²SCAN+rVV10 is usually too narrow, so it needn't be nearer the real one than the gap without."], "structure": {"cell": {"a": 5.705, "c": 8.874}, "sites": [["Cs", "1a", 0, 0, 0], ["Cs", "1b", 0.5, 0.5, 0.2612], ["Sr", "2c", 0.5, 0, 0.6353], ["Bi", "1a", 0, 0, 0.4329], ["Sb", "1b", 0.5, 0.5, 0.8273]], "relaxed_in": "r²SCAN+rVV10", "starting_structure": "a calculated one from the Open Quantum Materials Database"}, "values": {"r²SCAN_gap_without_the_coupling_eV": 1.53, "r²SCAN_gap_with_the_coupling_eV": 1.24, "valence_top_at": "Γ", "conduction_bottom_at": "Γ", "valence_spin_splitting_meV": 0, "valence_spin_splitting_coefficient_α_eV_Å": "under 0.05", "conduction_spin_splitting_meV": 0, "conduction_spin_splitting_coefficient_α_eV_Å": 0.07}, "ground_state": {"method": "r²SCAN+rVV10", "program": "dft", "energy_above_hull_meV_per_atom": 0, "magnetic_order": "none"}, "notes_on_the_results": {"notes": ["Without the coupling, neither edge is a threefold level that lies clear of the other bands, so no split-off energy is given.", "Spins at the valence edge: the band's two branches lie within 1 meV of each other. Near Γ they have no splitting that is linear in k, or one with a coefficient under 0.05 eV Å. The fit gives about 0.029, which is too small to be resolved here.", "Spins at the conduction edge: the band's two branches lie within 1 meV of each other. Near Γ they part by 2αk, with a linear coefficient α of 0.07 eV Å across [0 0 1] and next to nothing along it. The spins circle round the point at right angles to k, in Rashba's pattern. Their component along any one axis makes up at most 50% of their squared length, with each direction of k weighted by its splitting squared. Rashba's pattern makes up 100% of the spins' squared length, with the same weights."]}, "run_times": {"this_property": ["r²SCAN single point, 2 runs (6 atoms): 8 s (36 k-points) and 17 s (150 k-points) on 4 vCPUs (Intel Xeon).", "r²SCAN single point with band energies, 2 runs (6 atoms, 36 k-points): 8 s (bands at 6 k-points) and 19 s (bands at 44 k-points) on 4 vCPUs (Intel Xeon).", "r²SCAN+SOC single point with band energies (6 atoms, 36 k-points, with a search for the band edges over many further k-points): 39 s on 16 vCPUs (Intel Xeon).", "Together these used 14 vCPU-minutes."]}}